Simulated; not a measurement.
{"formula": "BaMg3TiN4", "space_group": "Cm", "property": "spin–orbit splittings at the band edges", "method": {"name": "r²SCAN with spin–orbit coupling", "program": "dft", "known_error": "In our tests on 11 semiconductors with no atom heavier than tellurium, r²SCAN's split-off energies were typically 5% under the measured ones (in Carrier and Wei, arXiv:cond-mat/0403409), while its gaps are usually too narrow, and its spin splittings have had only one test against measurement (Sakano et al., arXiv:1205.3005)."}, "notes": ["The bands, and so the gap, were made self-consistent with spin–orbit coupling, with no atom moved.", "Coordinates of k are in the reciprocal axes of the conventional cell.", "The remaining notes are on the crystal's structure and ground state.", "The gap in r²SCAN is typically 20 to 30% too narrow, by our tests."], "values": {"r²SCAN_gap_without_the_coupling_eV": 2.65, "r²SCAN_gap_with_the_coupling_eV": 2.64, "valence_top_at": "near k = (0, 0.17, 0)", "conduction_bottom_at": "near k = (0.3, 0.45, 0.1)", "valence_spin_splitting_meV": 8, "conduction_spin_splitting_meV": 16}, "structure": {"cell": {"a": 11.807, "b": 3.516, "c": 8.434, "beta": 134.28}, "sites": [["Ba", "2a", 0, 0, 0], ["Mg", "2a", 0.1848, 0, 0.5553], ["Mg", "2a", 0.3748, 0, 0.1948], ["Mg", "2a", 0.651, 0, 0.8303], ["Ti", "2a", 0.8204, 0, 0.4572], ["N", "2a", 0.2541, 0, 0.8546], ["N", "2a", 0.4044, 0, 0.6183], ["N", "2a", 0.62, 0, 0.3696], ["N", "2a", 0.7781, 0, 0.1967]], "relaxed_in": "r²SCAN", "starting_structure": "a calculated one, made by putting other elements into a structure from the Materials Project or the Crystallography Open Database and relaxing it with the learned potential PET-OMat"}, "ground_state": {"method": "r²SCAN", "program": "dft", "energy_above_hull_meV_per_atom": 0, "magnetic_order": "none"}, "notes_on_the_results": {"notes": ["Without the coupling, neither edge is a threefold level that lies clear of the other bands, so no split-off energy is given.", "Spins at the valence edge: the band's two branches lie 7.9 meV apart. The edge is a valley away from the k-points at which time reversal makes them meet, so it has no linear coefficient. Of such points the band comes nearest to the edge at the zone-boundary point k = (0, 0, 0.5), 96 meV lower, near which its branches part by 2αk, with α of 0.13 eV Å along [0 1 0] and next to nothing across it.", "Spins at the conduction edge: the band's two branches lie 16 meV apart. The edge lies 0.141 Å⁻¹ from the zone-boundary point k = (0.5, 0.5, 0), where time reversal makes them meet, and 19 meV lower than the band there. That is more than the splitting, so the edge has been moved by something else, and no linear coefficient describes it. Close to that point the band's branches part by 2αk, with α of 0.08 eV Å roughly along [2 3 1] and next to nothing across it, which doesn't count as the edge's."]}, "run_times": {"this_property": ["r²SCAN+SOC single point with band energies (9 atoms, 81 k-points, with a search for the band edges over many further k-points): 19 s on 16 vCPUs (AMD EPYC)."]}}